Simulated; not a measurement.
{"formula": "Li2CN2", "space_group": "I4/mmm", "property": "point defect", "of": {"defect": "N vacancy"}, "method": {"name": "DD-RSH-CAM supercell at one k-point, with the atoms held where r²SCAN left them after a search in PBEsol, and corrected for its size", "program": "VASP 6.6.1, with our DFT code for the band gap and the permittivities, and pydefect 0.10.1 for the correction", "known_error": "Seven anion vacancies' levels were 0.2 eV from measured ones on average."}, "notes": ["Charges from +3 to −1 were calculated, in a supercell of 80 atoms whose images lie 10.3 Å apart. There, at one mean-value k-point, away from Γ, VASP relaxed nine defect structures with PBEsol, and then, with r²SCAN, the best at each charge that the defect held. A relaxation stops, often at its first step in the second functional, once it is predicted to gain under 4 meV more in the first or 8 meV in the second, and that gain is counted. One that runs out of steps may have up to 50 meV left. The size correction (after Kumagai and Oba) uses a static permittivity of 4.0 to 7.0 by axis.", "Each charge's spin was chosen at a k-point that splits degenerate levels, and in PBEsol unless another came close there, so a higher one may be the true one.", "The remaining notes are on the crystal's structure and ground state.", "The gap in r²SCAN is typically 20 to 30% too narrow, by our tests."], "caution": "Some of these results are doubtful; see the notes after them.", "values": {"host_band_gap_eV": 6.9, "stable_charges": [1, 0, -1], "transition_levels": [{"charges": "+1/0", "above_valence_band_eV": 5.32, "below_conduction_band_eV": 1.58}, {"charges": "0/-1", "above_valence_band_eV": 6.25, "below_conduction_band_eV": 0.65}]}, "structure": {"cell": {"a": 3.656, "c": 8.705}, "sites": [["Li", "4d", 0, 0.5, 0.25], ["C", "2a", 0, 0, 0], ["N", "4e", 0, 0, 0.141]], "relaxed_in": "r²SCAN", "starting_structure": "a measured one from the Crystallography Open Database"}, "ground_state": {"method": "r²SCAN", "program": "our DFT code", "energy_above_hull_meV_per_atom": 0, "magnetic_order": "none"}, "notes_on_the_results": {"notes": ["VASP then ran DD-RSH-CAM on three of the defect's structures and on the perfect cell, with the atoms held. Those are the states that were stable in r²SCAN or might become so, and the hybrid hasn't tested any other charge. The valence-band top is the perfect cell's highest level, moved by r²SCAN's step from its k-point to the true top, and the gap of 6.9 eV is DD-RSH-CAM's by our DFT code. DD-RSH-CAM's share of exact exchange falls from 100% at short range to 38% at long range, which is the inverse of the crystal's electronic permittivity, and is half way between at 0.4 Å.", "As the Fermi level rises through the gap, the defect's charge goes from +1 to 0, then −1. (+1/0) lies 5.32 eV above the valence-band top and 1.58 eV below the conduction-band bottom. (0/−1) lies 6.25 eV above the valence-band top and 0.65 eV below the conduction-band bottom.", "Counting from the valence-band top, the study from r²SCAN's energies, in HSE06's gap of 4.9 eV, has (+1/0) at 3.66 eV; (0/−1) at 4.71 eV. That puts (+1/0) 1.23 eV and (0/−1) 0.18 eV below HSE06's conduction-band bottom.", "At a charge of +1, its nearest C (at first 1.23 Å away) moves about 0.4 Å inwards. At a charge of 0, with one unpaired electron and 79% of the atoms' spin on one N and one C, its nearest C (at first 1.23 Å away) moves about 0.3 Å inwards. At a charge of −1, with two unpaired electrons and 76% of the atoms' spin on one N and one C, its nearest C (at first 1.23 Å away) moves about 0.35 Å inwards.", "At a charge of +1, DD-RSH-CAM leaves a force of 2.0 eV/Å, net of any in the perfect cell, on an atom, so that state might gain up to some tenths of an eV by relaxing.", "The remaining notes are on the crystal's structure and ground state.", "Learned potentials relaxed some other structures of this formula and put them higher, and DFT didn't calculate them, so one may still be lower."]}, "run_times": {"this_property": ["Our DFT code, r²SCAN DFPT permittivity and Born charges with their ground state (5 atoms, 147 k-points, further k-points of its own for the field's response): 6 s on 4 vCPUs (AMD EPYC).", "Our DFT code, RPA@r²SCAN dielectric matrix at one q-point with its ground state (5 atoms, 9 k-points, 522 empty bands, 150 eV screening cutoff): 4 s on 4 vCPUs (AMD EPYC).", "Our DFT code, DD-RSH-CAM single point (5 atoms, 75 k-points): 6 s on 16 vCPUs (AMD EPYC).", "Our DFT code, DD-RSH-CAM's screened stand-in single point with band energies (5 atoms, 75 k-points, bands at 1 k-point): 11 s on 16 vCPUs (AMD EPYC).", "Our DFT code, r²SCAN single point (5 atoms, 147 k-points): 4 s on 4 vCPUs (AMD EPYC).", "Our DFT code, HSE06 single point with band energies (5 atoms, 75 k-points, bands at 1 k-point): 4 s on 16 vCPUs (AMD EPYC).", "Our DFT code, r²SCAN single point with band energies (5 atoms, 432 k-points, bands at 4 k-points): 5 s on 4 vCPUs (AMD EPYC).", "Our DFT code, r²SCAN DFPT Γ-point phonons, permittivity and Born charges with their ground state (5 atoms, 147 k-points, further k-points of its own for the field's response): 12 s on 4 vCPUs (AMD EPYC).", "pydefect, finite-size charge corrections, 10 runs: 2 to 4 s each on 4 vCPUs (AMD EPYC), summing to 26 s.", "Its runs, timed or not, include those on the perfect crystal, and the semilocal search for the defect's structures."]}}